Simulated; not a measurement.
{"formula": "PbTiO3", "space_group": "P4mm", "property": "point defect", "of": {"defect": "interstitial Ru"}, "method": {"name": "HSE06 supercell at one k-point, with the atoms relaxed from where r²SCAN left them after a search in PBEsol, and corrected for its size, with r²SCAN's changes of energy in a larger supercell of 125 atoms", "program": "VASP 6.6.1, with our DFT code for the band gap and the permittivities, and pydefect 0.10.1 for the correction", "known_error": "Twelve levels of V to Ni in five semiconductors, none an oxide or halide, lay 0.2 eV too near the valence band on average and up to 0.75; those tests had no larger supercell, no relaxation in the hybrid and no 4d or 5d guest. This method failed a later check on impurities of many sorts, though it would have passed without the cases in Ge. It missed 11 of 52 measured levels, and we allowed at most a fifth. With each missed one put at a band edge, it was off by 17% of the gap on average, and a guess of mid-gap by 24%. That leaves out 54 more, which it hadn't settled or hadn't been run for. Of the 33 in hosts other than Ge it missed 2, and was off by 9%, against that guess's 24%."}, "notes": ["Charges from +4 to 0 were calculated, in a supercell of 60 atoms whose images lie 9.7 Å apart. There, at one mean-value k-point, away from Γ, VASP relaxed 28 defect structures with PBEsol, and then, with r²SCAN, the best at each charge that the defect held. A relaxation stops, often at its first step in the second functional, once it is predicted to gain under 4 meV more in the first or 8 meV in the second, and that gain is counted. One that runs out of steps may have up to 50 meV left. The size correction (after Kumagai and Oba) uses a static permittivity of 17 to 52 by axis.", "No charge more positive than +4 was calculated, though it may reach one, so a level may be missing. Each charge's spin was chosen at a k-point that splits degenerate levels, and in PBEsol unless another came close there, so a higher one may be the true one. Only its likeliest places were calculated, so a lower one may have been missed. Only the nearest neighbours are listed, so longer bonds may be left out.", "In such a compound of Pb and Ti, HSE06's gap may be too wide as well as too narrow, and the levels' depths err with it.", "The remaining notes are on the crystal's structure and ground state.", "The gap in r²SCAN is typically 20 to 30% too narrow, by our tests."], "caution": "Some of these results are doubtful; see the notes after them.", "structure": {"cell": {"a": 3.842, "c": 4.486}, "sites": [["Pb", "1a", 0, 0, 0], ["Ti", "1b", 0.5, 0.5, 0.4515], ["O", "1b", 0.5, 0.5, 0.8397], ["O", "2c", 0.5, 0, 0.3486]], "relaxed_in": "r²SCAN", "starting_structure": "a measured one from the Crystallography Open Database"}, "values": {"host_band_gap_eV": 3.12, "stable_charges": [4, 3, 2, 1, 0], "further_charges_may_be_stable": true, "transition_levels": [{"charges": "+4/+3", "above_valence_band_eV": 0.6, "below_conduction_band_eV": 2.52}, {"charges": "+3/+2", "above_valence_band_eV": 0.97, "below_conduction_band_eV": 2.15}, {"charges": "+2/+1", "above_valence_band_eV": 1.39, "below_conduction_band_eV": 1.73}, {"charges": "+1/0", "above_valence_band_eV": 1.75, "below_conduction_band_eV": 1.37}], "capture_of_a_carrier": {"charge_before": 2, "captures": "electron", "zero_phonon_line_eV": 1.73, "relaxation_energy_eV": 1.16, "mean_phonon_energy_meV": null, "huang_rhys_factor": null, "classical_barrier_to_nonradiative_capture_eV": null, "emission_peak_if_radiative_eV": null, "emission_width_at_300_K_eV": null}}, "ground_state": {"method": "r²SCAN", "program": "our DFT code", "energy_above_hull_meV_per_atom": 0, "magnetic_order": "none"}, "notes_on_the_results": {"notes": ["VASP then relaxed the perfect cell and five of the defect's structures in HSE06, on the same lattice. The perfect cell's atoms moved by up to 0.03 Å, which gained 0.11 eV, and the defect's structures were given the same moves beforehand. The valence-band top is the perfect cell's highest level, moved by r²SCAN's step from its k-point to the true top. The gap of 3.12 eV is HSE06's by our DFT code on r²SCAN's structure, plus the 0.06 eV by which relaxing widened it at the cell's k-point. These values leave out spin–orbit coupling, which narrows the ground state's gap by 0.02 eV.", "With r²SCAN, VASP also relaxed the states that are stable or nearly so in a larger supercell, of 125 atoms whose images lie 12.4 Å apart, and corrected them likewise. That changed their energies by −0.22 eV at +4, −0.13 eV at +3, −0.11 eV at +2, −0.02 eV at +1 and −0.05 eV at 0. HSE06 wasn't run in that cell, and its energies at those charges are given the same changes.", "As the Fermi level rises through the gap, the defect's charge goes from +4 to +3, then +2, then +1, then 0. (+4/+3) lies 0.60 eV above the valence-band top and 2.52 eV below the conduction-band bottom. (+3/+2) lies 0.97 eV above the valence-band top and 2.15 eV below the conduction-band bottom. (+2/+1) lies 1.39 eV above the valence-band top and 1.73 eV below the conduction-band bottom. (+1/0) lies 1.75 eV above the valence-band top and 1.37 eV below the conduction-band bottom. No negative state was found to be stable in the gap.", "Counting from the valence-band top, the study from r²SCAN's energies, in HSE06's gap of 3.06 eV on r²SCAN's structure, has (+4/+3) at 0.72 eV; (+3/+2) at 0.91 eV; (+2/+1) at 1.28 eV; (+1/0) at 1.56 eV.", "At a charge of +2, it has 4 O at 2.07 to 2.10 Å. At a charge of +1, with one unpaired electron and 61% of the atoms' spin on one Ru, it has 4 O at 2.06 Å, and one Pb atom has moved 0.9 Å away from it. At a charge of +3, with three unpaired electrons and 73% of the atoms' spin on one Ru, it has 4 O at 1.90 to 2.01 Å, and one Pb atom has moved 1.1 Å away from it. At a charge of 0, it has 4 O at 2.06 Å, and one Pb atom has moved 0.8 Å away from it. At a charge of +4, with four unpaired electrons and 67% of the atoms' spin on one Ru, it has 4 O at 1.91 Å, and one Pb atom has moved 1.1 Å away from it.", "The defect's own relaxation in HSE06 gained 0.04 eV at +4, 0.04 eV at +3, 0.02 eV at +2, 0.03 eV at +1 and 0.02 eV at 0.", "At a charge of +2 the defect can capture an electron from the conduction-band bottom, which frees 1.73 eV. The atoms then rearrange, by 31.2 amu^½ Å in mass-weighted distance, and give 1.16 eV to phonons, so the emission peaks at 0.56 eV. Of that relaxation, 0.20 eV is the correction for the cell's size, mostly for the ions' polarisation beyond it. The motion and its forces are only those within the cell. An atom moves by 1.5 Å or more, so that distance is too long if a like site lies nearer. By the forces that set off that motion, the phonons' mean energy is 34 meV, and so the Huang–Rhys factor is 35. That makes the band 0.47 eV wide at half its height in the cold, and 0.62 eV at 300 K. The two states' parabolas cross 0.07 eV up, which is the classical barrier to capture without light. Any error in HSE06's gap passes into these energies. One pair of parabolas doesn't describe so long a move, so the phonons' energy, the Huang–Rhys factor and the barrier can't be trusted. This isn't the light of a transition within Ru's own d or f shells, which wasn't calculated. By these energies so much of what the capture frees goes to phonons that it would hardly give light, so its peak and width are only for information. In our one test, HSE06 put the emission of C in GaN 0.6 eV too low.", "Where Ru has a partly filled d or f shell, its levels are less sure, since its starting structures and spins come from semilocal functionals, and a hybrid too can misplace such a shell. No run was made at a negative charge, since the search stops where PBEsol shows no level of the defect's own for more electrons, so such a state isn't ruled out.", "In r²SCAN another spin lay about as low at a charge of +3 and +2. The hybrid may not have been run with that spin, so such a charge may be more stable than it seems here.", "The functionals r²SCAN, HSE06 and DD-RSH-CAM agree that this defect can turn positive (a donor level), and that it is stable at a charge of +4, +3, +2, +1 and 0. A level counts here however deep it is, and needn't dope the crystal. Further charges may be stable in each. Of the levels that can be compared, (+1/0) differs most: r²SCAN, HSE06 and DD-RSH-CAM put it 51%, 56% and 58% of the way up their gaps, and differ by 7% of the gap. These results aren't independent: each hybrid starts from r²SCAN's structures and spins and tries no other charge, and r²SCAN takes HSE06's band edges.", "The remaining notes are on the crystal's structure and ground state.", "Its cell's c ends 8% longer than in the measured structure from which it began, which is beyond the usual error."]}, "run_times": {"this_property": ["Our DFT code, r²SCAN single point, 2 runs (5 atoms): 3 s (150 k-points) and 5 s (588 k-points) on 4 vCPUs (AMD EPYC).", "Our DFT code, HSE06 single point with band energies (5 atoms, 180 k-points, bands at 2 k-points): 19 s on 16 vCPUs (AMD EPYC).", "Our DFT code, r²SCAN single point with band energies (5 atoms, 256 k-points, bands at 4 k-points): 7 s on 4 vCPUs (Intel Xeon).", "Our DFT code, r²SCAN DFPT Γ-point phonons, permittivity and Born charges with their ground state (5 atoms, 150 k-points, further k-points of its own for the field's response): 19 s on 4 vCPUs (Intel Xeon 6975P-C).", "pydefect, finite-size charge corrections, 42 runs: 2 to 3 s each on 4 vCPUs, summing to 1.7 min.", "Its runs, timed or not, include those on the perfect crystal, and the semilocal search for the defect's structures."]}}